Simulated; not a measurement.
{"formula": "TiNi10B3", "space_group": "Fm-3m", "property": "optical response and colour of a metal", "method": {"name": "r²SCAN", "program": "dft", "known_error": "In our tests on 21 metals, its reflectance near 633 nm missed the measured one by 4 percentage points in the median, but by 19 to 28 in copper, TiN and AuAl₂, and in an earlier test by 38 in VN."}, "notes": ["The spectrum is that of independent particles, without local fields or spin–orbit coupling. The free electrons' damping isn't calculated, but taken as 0.1 eV. The transitions between bands are smeared by 0.1 eV, and their lifetimes, which would smooth peaks and dips, are left out.", "A reflectance is a flat surface's at normal incidence, and the colour is that of its mirror reflection in daylight. They and ε are means over polarisations. The film is free-standing and has that mean ε, and the sunlight is AM1.5G. The sphere is far smaller than the wavelength, and a value for a range is a mean over photon energy.", "The lowest plasmon is taken as the first energy at which ε₁ rises through zero with an ε₂ under 2, or under 5 if that zero is sharp. The strongest peak of energy loss can lie far higher. Over 8 eV ε₁ often grazes zero, so the plasmon can be many eV wide, and another zero could have counted. Its energy hasn't been tested against measurement."], "structure": {"cell": {"a": 10.356}, "sites": [["Ti", "8c", 0.25, 0.25, 0.25], ["Ni", "32f", 0.3826, 0.3826, 0.3826], ["Ni", "48h", 0, 0.1688, 0.1688], ["B", "24e", 0.2688, 0, 0]], "relaxed_in": "r²SCAN", "starting_structure": "a calculated one from the Alexandria database"}, "values": {"unscreened_plasma_energy_of_free_electrons_eV": 2.7, "lowest_plasmon_eV": 16.07, "interband_onset_eV": null, "reflectance_percent": {"450 nm": 53, "550 nm": 58, "633 nm": 63, "650 nm": 63}, "permittivity_at_633_nm": {"ε1": -6.6, "ε2": 28}, "interband_ε2": {"0.5 eV": 83, "0.75 eV": 78, "1 eV": 45, "1.25 eV": 29, "1.5 eV": 32, "2 eV": 26, "3 eV": 15, "5 eV": 7.0}, "plasmonic_quality_−ε1/ε2_at_633_nm": 0.24, "colour_CIELAB": {"L*": 81, "a*": 3, "b*": 5, "C*": 6}, "sunlight_absorbed_by_an_opaque_piece_percent": 39, "daylight_through_a_10_nm_film_percent": 21, "absorption_of_a_small_sphere_in_water_um2_per_um3": {"400 to 700 nm": 14, "700 to 1350 nm": 4.2}, "mean_interband_ε2_from_800_to_2500_nm": 51}, "ground_state": {"method": "r²SCAN", "program": "dft", "energy_above_hull_meV_per_atom": 40, "magnetic_order": "none"}, "notes_on_the_results": {"notes": ["The mean ε₁ first rises through zero at 0.40 eV, but with an ε₂ of 99 that is too damped to count as a plasmon. The lowest zero that is sharp, or has little loss, is the plasmon at 16.07 eV.", "The mean ε₂ of the transitions between bands is already over 1 at 0.3 eV, the lowest energy that is looked at, so no onset is given. A clear window, in which it stays under 1 just above the plasmon, is looked for only where the plasmon lies under 5 eV.", "The absorption of a small sphere of it in water has no strong, clear peak between 0.5 and 5 eV, but rises to 71 μm² per μm³ by 5 eV. The sphere's plasmon needs ε₁ near −3.5 and a small ε₂."]}, "run_times": {"this_property": ["r²SCAN single point with independent-particle optics (28 atoms, 6×6×6 k-mesh, 407 bands, k·p interpolation between the k-points): 3.1 min on 4 vCPUs (AMD EPYC)."]}}